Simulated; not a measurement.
{"formula": "Na2BaSi2O6", "space_group": "P2_1", "property": "Seebeck coefficient against doping and temperature", "of": {"carriers": "holes"}, "method": {"name": "Boltzmann equation at a constant relaxation time, on r²SCAN's bands with spin–orbit coupling", "program": "The DFT code and BoltzTraP2 26.3.1", "known_error": "In our only tests with gaps over 1 eV in r²SCAN, on three oxides and TiCoSb, whose gaps reach 2.2 eV, it fell short of all 14 measured coefficients, typically by a third. Our checks add no k-points between the lines that a note describes, so a value can occasionally be off by several times what they show, above all where many bands cross near an edge, as in a supercell."}, "notes": ["Each mass is that of one parabolic band with as many holes and the same conductivity or Seebeck coefficient.", "The values without an axis are for grains of all orientations side by side. In so low a symmetry the axes are the conductivity's principal ones, which are found anew at each doping and temperature.", "While one sign of carrier conducts, the coefficient depends on how the relaxation time changes with energy, and not on its length. The second set of values has scattering in proportion to the density of states, which in doped crystals missed measurements by more, nearly always falling short, and sometimes had the wrong sign.", "Doping only moves the Fermi level in the static crystal's bands, which is crude at 10²¹ per cm³. Phonon drag and polarons are left out, and whether the crystal can be so doped or so heated isn't calculated.", "The remaining notes are on the crystal's structure and ground state.", "The gap in r²SCAN is typically 20 to 30% too narrow, by our tests."], "caution": "Some of these results are doubtful; see the notes after them.", "structure": {"cell": {"a": 5.708, "b": 4.77, "c": 11.366, "beta": 91.47}, "sites": [["Na", "2a", 0.1818, -0.0022, 0.4851], ["Na", "2a", 0.3006, 0.5, 0.3211], ["Ba", "2a", 0.2518, 1.0121, 0.0971], ["Si", "2a", 0.2206, 0.9488, 0.8042], ["Si", "2a", 0.3218, 0.4567, 0.652], ["O", "2a", 0.0128, 0.5282, 0.1276], ["O", "2a", 0.1739, 0.6247, 0.7549], ["O", "2a", 0.2248, 0.5182, 0.5214], ["O", "2a", 0.2532, 0.1224, 0.679], ["O", "2a", 0.4024, 0.002, 0.3221], ["O", "2a", 0.4572, 0.9756, 0.8826]], "relaxed_in": "r²SCAN", "starting_structure": "a measured one from the Crystallography Open Database"}, "values": {"net_doping_per_cm3": [1e+18, 1e+19, 1e+20, 1e+21], "seebeck_coefficient_microvolt_per_K": {"300 K": [706, 507, 309, 114], "600 K": [781, 582, 384, 191], "900 K": [832, 634, 436, 241]}, "seebeck_coefficient_with_scattering_by_density_of_states_microvolt_per_K": {"300 K": [671, 472, 274, 74], "600 K": [744, 546, 348, 152], "900 K": [801, 603, 405, 211]}, "seebeck_coefficient_by_axis_microvolt_per_K": {"best conducting": {"300 K": [699, 500, 302, 106], "600 K": [776, 578, 380, 187], "900 K": [832, 634, 436, 242]}, "second": {"300 K": [722, 523, 324, 122], "600 K": [774, 575, 377, 177], "900 K": [855, 656, 458, 262]}, "third": {"300 K": [722, 524, 326, 142], "600 K": [809, 611, 413, 220], "900 K": [811, 613, 414, 216]}}, "conductivity_over_relaxation_time_1e18_per_ohm_m_s": {"300 K": [0.006, 0.06, 0.59, 4.6], "600 K": [0.0031, 0.031, 0.3, 2.6], "900 K": [0.0021, 0.021, 0.21, 1.9]}, "conductivity_over_relaxation_time_by_axis_1e18_per_ohm_m_s": {"best conducting": {"300 K": [0.013, 0.13, 1.2, 9.4], "600 K": [0.0063, 0.063, 0.61, 5.2], "900 K": [0.0042, 0.042, 0.42, 3.8]}, "second": {"300 K": [0.0031, 0.031, 0.3, 2.6], "600 K": [0.0017, 0.016, 0.16, 1.4], "900 K": [0.0011, 0.011, 0.11, 1.0]}, "third": {"300 K": [0.0022, 0.022, 0.22, 1.8], "600 K": [0.0014, 0.014, 0.14, 1.3], "900 K": [0.001, 0.01, 0.1, 0.93]}}, "fermi_level_below_the_valence_band_top_eV": {"300 K": [-0.16, -0.1, -0.04, 0.03], "600 K": [-0.39, -0.27, -0.15, -0.02], "900 K": [-0.63, -0.45, -0.27, -0.09]}, "conductivity_mass_in_electron_masses": {"300 K": [4.7, 4.7, 4.8, 6.1], "600 K": [9.1, 9.1, 9.2, 11], "900 K": [13, 13, 14, 15]}, "seebeck_mass_in_electron_masses": {"300 K": [5.2, 5.2, 5.1, 4.2], "600 K": [4.6, 4.6, 4.6, 4.4], "900 K": [4.6, 4.6, 4.6, 4.5]}, "highest_power_factor_over_relaxation_time_1e10_W_per_m_K2_s": {"300 K": 7.9, "600 K": 9.5, "900 K": 11}, "doping_at_that_power_factor_per_cm3": {"300 K": 4e+20, "600 K": 1e+21, "900 K": 1e+21}, "seebeck_coefficient_at_that_power_factor_microvolt_per_K": {"300 K": 188, "600 K": 191, "900 K": 241}, "gap_of_these_bands_eV": 5.03}, "ground_state": {"method": "r²SCAN", "program": "dft", "energy_above_hull_meV_per_atom": 8, "magnetic_order": "none"}, "notes_on_the_results": {"notes": ["The bands have a gap of 5.03 eV, against a gap of 5.03 eV without spin–orbit coupling.", "Within 0.3 eV of their top, the valence bands have maxima at the zone-boundary point k = (0, 0, 0.5) (one valley), at the zone-boundary point k = (0.5, 0, −0.5) (one valley), at the zone-boundary point k = (0, 0.5, 0) (one valley, 0.10 eV lower), at the zone-boundary point k = (0, 0.5, 0.5) (one valley, shared by 2 bands, 0.15 eV lower) and further off at other points. Here k is in the reciprocal axes of the conventional cell. Valleys with a barrier of under 15 meV between them count as one. Where two bands cross, the interpolation can make the crossing look like a valley.", "The sums count the calculated bands' states within 1.2 eV of the band edges, with BoltzTraP2's limit on the Fermi function's argument (fd._FD_XMAX) set to 60. For the second set, our script finds the mean squared velocity at each energy in bins of 0.005 meV, on up to eight randomly shifted k-meshes.", "BoltzTraP2 interpolated the bands from 764 k-points that symmetry leaves distinct, and misses further points near the edges by about 1 meV. The crystal's lattice planes lie up to 11.4 Å apart, so each k-point near a band edge was put on a line of 16 across the zone, at right angles to those planes. As a check, the sums were repeated with lines of half as many, and with a Fourier series that is smoother from one line to the next, each time with other random shifts. That changes the given tables of Seebeck coefficients and conductivities by 2% or less, with a coefficient's size taken as at least 86 μV/K and at most 500.", "The highest power factor is sought among the dopings of 10¹⁷ to 10²¹ per cm³ that give the coefficient the carriers' own sign, and leave the Fermi level within 0.5 eV of the gap. At 600 and 900 K it is still rising at one of those limits."]}, "run_times": {"this_property": ["r²SCAN+SOC single point with band energies, 3 runs (22 atoms, 32 k-points): from 31 s (bands at 39 k-points) to 89 s (bands at 102 k-points) on 16 vCPUs (AMD EPYC), summing to 2.8 min.", "r²SCAN+SOC single point with band energies, 3 runs (22 atoms, 32 k-points, bands at 207 k-points): 2.9 to 3.6 min each on 16 vCPUs (Intel Xeon), summing to 9.7 min.", "BoltzTraP2, band interpolation and Boltzmann transport, 3 runs (22 atoms, 32 bands): from 35 s (388 irreducible k-points) to 49 s (764 irreducible k-points) on 4 vCPUs (Intel Xeon), summing to 2.2 min.", "BoltzTraP2, band interpolation and search for valleys (22 atoms, 32 bands, 149 irreducible k-points): 3 s on 4 vCPUs (AMD EPYC).", "Together these used 3.5 vCPU-hours."]}}